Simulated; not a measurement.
{"formula": "CaCu6Ga12", "space_group": "R-3m", "property": "optical response and colour of a metal", "method": {"name": "r²SCAN", "program": "dft", "known_error": "In our tests on 21 metals, its reflectance near 633 nm missed the measured one by 4 percentage points in the median, but by 19 to 28 in copper, TiN and AuAl₂, and in an earlier test by 38 in VN."}, "notes": ["The spectrum is that of independent particles, without local fields or spin–orbit coupling. The free electrons' damping isn't calculated, but taken as 0.1 eV. The transitions between bands are smeared by 0.1 eV, and their lifetimes, which would smooth peaks and dips, are left out.", "A reflectance is a flat surface's at normal incidence, and the colour is that of its mirror reflection in daylight. They and ε are means over polarisations. The film is free-standing and has that mean ε, and the sunlight is AM1.5G. The sphere is far smaller than the wavelength, and a value for a range is a mean over photon energy.", "r²SCAN puts the filled d bands of Cu too high, so any transitions from them begin too low, in a true metal by some tenths of an eV.", "The lowest plasmon is taken as the first energy at which ε₁ rises through zero with an ε₂ under 2, or under 5 if that zero is sharp. The strongest peak of energy loss can lie far higher. Over 8 eV ε₁ often grazes zero, so the plasmon can be many eV wide, and another zero could have counted. Its energy hasn't been tested against measurement."], "values": {"unscreened_plasma_energy_of_free_electrons_eV": 4.89, "least_unscreened_plasma_energy_over_polarisations_eV": 4.03, "polarisation_of_plasmon_and_onset": "across c", "lowest_plasmon_eV": 14.06, "interband_onset_eV": null, "reflectance_percent": {"450 nm": 77, "550 nm": 79, "633 nm": 80, "650 nm": 80}, "permittivity_at_633_nm": {"ε1": -31, "ε2": 31}, "interband_ε2": {"0.5 eV": 174, "0.75 eV": 104, "1 eV": 82, "1.25 eV": 71, "1.5 eV": 54, "2 eV": 29, "3 eV": 11, "5 eV": 5.1}, "plasmonic_quality_−ε1/ε2_at_633_nm": 1.0, "colour_CIELAB": {"L*": 91, "a*": 0, "b*": 2, "C*": 2}, "sunlight_absorbed_by_an_opaque_piece_percent": 21, "daylight_through_a_10_nm_film_percent": 13, "width_of_hyperbolic_range_eV": 0.0, "absorption_of_a_small_sphere_in_water_um2_per_um3": {"400 to 700 nm": 7.6, "700 to 1350 nm": 1.9}, "mean_interband_ε2_from_800_to_2500_nm": 91}, "structure": {"cell": {"a": 11.119, "c": 8.622}, "sites": [["Ca", "3a", 0, 0, 0], ["Cu", "18h", 0.1413, 0.8587, 0.5702], ["Ga", "18g", 0.3867, 0, 0.5], ["Ga", "18h", 0.0837, 0.9163, 0.3107]], "relaxed_in": "r²SCAN", "starting_structure": "a calculated one from the Alexandria database"}, "ground_state": {"method": "r²SCAN", "program": "dft", "energy_above_hull_meV_per_atom": 124, "magnetic_order": "none"}, "notes_on_the_results": {"notes": ["The free electrons' plasma energy is 4.89 eV (5.3 across c and 4.0 along c). The plasmon is given for light polarised across c, where the crystal conducts best. With the transitions between bands, the lowest plasmon lies at 14.06 eV, where that polarisation's ε₁ rises through zero and ε₂, with the free electrons' part, is 0.45.", "For light polarised across c, the ε₂ of the transitions between bands is already over 1 at 0.3 eV, the lowest energy that is looked at, so no onset is given. A clear window, in which it stays under 1 just above the plasmon, is looked for only where the plasmon lies under 5 eV.", "At 633 nm, depending on the polarisation, it reflects 83% across c and 73% along c, a contrast of 10 points.", "The absorption of a small sphere of it in water has no strong, clear peak between 0.5 and 5 eV, but rises to 89 μm² per μm³ by 5 eV. The sphere's plasmon needs ε₁ near −3.5 and a small ε₂."]}, "run_times": {"this_property": ["r²SCAN single point with independent-particle optics (19 atoms, 6×6×6 k-mesh, 239 bands, k·p interpolation between the k-points): 5.2 min on 4 vCPUs (Intel Xeon)."]}}